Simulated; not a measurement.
{"series": "Mo(N(CH3)2)2* → Mo(N(CH3)2)* + N(CH3)2*, on the clean faces of conductors", "what_changes": "the face", "about": "These values are gathered from the members' own records, and the series may have further members that aren't given here. A pair of members is compared in the methods that have both. The methods disagree on it if two put it in opposite orders, each by more than any stated margin, and it's otherwise too close to tell if one is within that margin. Signs are counted likewise. A percentage is null where the mean size is within the margin. Agreement between methods doesn't show that they're right.", "quantities": [{"quantity": "the reaction's energy, in eV", "methods_and_checks": ["Plane-wave PAW DFT. rev-vdW-DF2 made the structures and vibrations, from starts that learned potentials proposed, and r²SCAN+rVV10, optB88-vdW and RPBE are single points on those structures. optB88-vdW is close kin to rev-vdW-DF2, so their agreement shows little, and RPBE has no dispersion, so it binds large fragments too weakly. A star marks what is adsorbed. Each fragment is alone in its cell on a clean face, where a film that grows is crowded and rough. Energies are electronic, with no zero-point energy unless they say so. Against 9 binding energies of H, O and small molecules on Ru, Rh and Ir, derived from measurements, the mean absolute error was 0.33 eV (29% of the mean size) in rev-vdW-DF2, 0.49 (43%) in r²SCAN+rVV10, 0.33 (29%) in optB88-vdW and 0.29 (25%) in RPBE. In rev-vdW-DF2, all of them were too strong. RPBE's error is mostly that of NH₃ and two alkanes, which it binds too weakly or not at all. In rev-vdW-DF2, 7 differences between them of over 0.2 eV (0.61 on average) were 25% off, and 100% had the right sign. So rev-vdW-DF2 missed our pass mark (0.2 eV and 25%, with differences under 50% off and 85% right in sign). Trends between faces are barely tested. No measured case had a halogen, a precursor or a large ligand, or was on Mo or a compound. In all 26 whole reactions that were checked against tabulated enthalpies (of metal halides, carbonyls and RuO₄), all four methods put the way from the gaseous precursor to the film too far uphill, by a mean 1.6 to 1.9 eV a molecule (47% to 57% of the mean size). Their spread doesn't show this error, and how it's shared among the steps is unknown."], "members": [{"member": "Mo(110)", "rev-vdW-DF2": 0.57, "r²SCAN+rVV10": 0.59, "optB88-vdW": 0.59, "RPBE": 0.6}, {"member": "Mo(111)", "rev-vdW-DF2": 0.08, "r²SCAN+rVV10": 0.01, "optB88-vdW": 0.11, "RPBE": 0.2}, {"member": "Mo(321)", "rev-vdW-DF2": -0.42, "r²SCAN+rVV10": -0.48, "optB88-vdW": -0.43, "RPBE": -0.8}, {"member": "Mo₃Si(110)", "rev-vdW-DF2": 0.33, "r²SCAN+rVV10": 0.38, "optB88-vdW": 0.34, "RPBE": 0.28}, {"member": "Mo₅Si₃(110)", "rev-vdW-DF2": -0.45, "r²SCAN+rVV10": -0.46, "optB88-vdW": -0.49, "RPBE": -0.73}, {"member": "hexagonal MoSi₂(10-11)", "rev-vdW-DF2": -0.24, "r²SCAN+rVV10": -0.42, "optB88-vdW": -0.2, "RPBE": -0.55}, {"member": "tetragonal MoSi₂(110)", "rev-vdW-DF2": 0.97, "r²SCAN+rVV10": 1.07, "optB88-vdW": 0.95, "RPBE": 0.45}, {"member": "tetragonal MoSi₂(112)", "rev-vdW-DF2": 0.28, "r²SCAN+rVV10": 0.3, "optB88-vdW": 0.26, "RPBE": 0.02}, {"member": "β-Mo₂N(001)", "rev-vdW-DF2": 0.93, "r²SCAN+rVV10": 1.0, "optB88-vdW": 0.96, "RPBE": 0.9}], "agreement": {"margin": 0.05, "all methods but RPBE": {"on_each_member's_sign": {"agree": 8, "disagree": 0, "too_close_to_tell": 1}, "on_each_pair's_order": {"agree": 32, "disagree": 0, "too_close_to_tell": 4}}, "all methods": {"on_each_member's_sign": {"agree": 7, "disagree": 0, "too_close_to_tell": 2}, "on_each_pair's_order": {"agree": 30, "disagree": 4, "too_close_to_tell": 2}}, "r²SCAN+rVV10 against rev-vdW-DF2": {"on_each_member's_sign": {"agree": 8, "disagree": 0, "too_close_to_tell": 1}, "on_each_pair's_order": {"agree": 32, "disagree": 0, "too_close_to_tell": 4}, "mean_difference": -0.00667, "mean_absolute_difference_as_percent_of_the_mean_size": 13.6, "mean_absolute_difference_in_changes_between_members_as_percent_of_their_mean_size": 15.4}, "optB88-vdW against rev-vdW-DF2": {"on_each_member's_sign": {"agree": 9, "disagree": 0}, "on_each_pair's_order": {"agree": 33, "disagree": 0, "too_close_to_tell": 3}, "mean_difference": 0.00444, "mean_absolute_difference_as_percent_of_the_mean_size": 5.2, "mean_absolute_difference_in_changes_between_members_as_percent_of_their_mean_size": 5.2}, "RPBE against rev-vdW-DF2": {"on_each_member's_sign": {"agree": 8, "disagree": 0, "too_close_to_tell": 1}, "on_each_pair's_order": {"agree": 31, "disagree": 2, "too_close_to_tell": 3}, "mean_difference": -0.187, "mean_absolute_difference_as_percent_of_the_mean_size": 46.4, "mean_absolute_difference_in_changes_between_members_as_percent_of_their_mean_size": 39.5}}}, {"quantity": "the barrier, as the rise from the reactants to the highest of them, the top and the products, in eV", "methods_and_checks": ["Plane-wave PAW DFT. rev-vdW-DF2 made the structures and vibrations, from starts that learned potentials proposed, and r²SCAN+rVV10, optB88-vdW and RPBE are single points on those structures. optB88-vdW is close kin to rev-vdW-DF2, so their agreement shows little, and RPBE has no dispersion, so it binds large fragments too weakly. A star marks what is adsorbed. Each fragment is alone in its cell on a clean face, where a film that grows is crowded and rough. Energies are electronic, with no zero-point energy unless they say so. Against 15 barriers of small molecules on Ru, Rh, Ir and NiAl, derived from measurements (three are those of functionals that match molecular beams, one of them RPBE), the mean absolute error was 0.41 eV (46% of the mean size) in rev-vdW-DF2, 0.50 (55%) in r²SCAN+rVV10, 0.35 (39%) in optB88-vdW and 0.16 (18%) in RPBE. On average rev-vdW-DF2 put the 7 from the gas 0.56 eV (77%) too low, the 5 splittings on the surface 0.29 eV (31%) too low and the 3 recombinations 0.28 eV (22%) too high. In rev-vdW-DF2, 29 differences between them of over 0.2 eV (0.87 on average) were 58% off, and 86% had the right sign. So rev-vdW-DF2 missed our pass mark (0.2 eV and 25%, with differences under 50% off and 85% right in sign). RPBE met it. Trends between faces are barely tested. No measured case had a halogen, a precursor or a large ligand, or was on Mo or a silicide. In all 26 whole reactions that were checked against tabulated enthalpies (of metal halides, carbonyls and RuO₄), all four methods put the way from the gaseous precursor to the film too far uphill, by a mean 1.6 to 1.9 eV a molecule (47% to 57% of the mean size). Their spread doesn't show this error, and how it's shared among the steps is unknown."], "members": [{"member": "Mo(110)", "rev-vdW-DF2": 0.98, "r²SCAN+rVV10": 1.0, "optB88-vdW": 0.99, "RPBE": 1.04}, {"member": "Mo(111)", "rev-vdW-DF2": 0.48, "r²SCAN+rVV10": 0.53, "optB88-vdW": 0.46, "RPBE": 0.41}, {"member": "Mo(321)", "rev-vdW-DF2": 0.38, "r²SCAN+rVV10": 0.39, "optB88-vdW": 0.37, "RPBE": 0.37}, {"member": "Mo₃Si(110)", "rev-vdW-DF2": 0.72, "r²SCAN+rVV10": 0.77, "optB88-vdW": 0.66, "RPBE": 0.3}, {"member": "Mo₅Si₃(110)", "rev-vdW-DF2": 0.54, "r²SCAN+rVV10": 0.55, "optB88-vdW": 0.47, "RPBE": 0.12}, {"member": "hexagonal MoSi₂(10-11)", "note": "On the lowest proposed path DFT couldn't converge this step's saddle, so the barrier is only an estimate, which may be too high or too low.", "rev-vdW-DF2": 0.43, "r²SCAN+rVV10": 0.4, "optB88-vdW": 0.41, "RPBE": 0.22}, {"member": "tetragonal MoSi₂(110)", "rev-vdW-DF2": 1.54, "r²SCAN+rVV10": 1.67, "optB88-vdW": 1.51, "RPBE": 1.5}, {"member": "tetragonal MoSi₂(112)", "note": "In DFT a rough band between a minimum of the reactants and one of the products showed no saddle above both, so the top is the highest minimum on it.", "rev-vdW-DF2": 0.89, "r²SCAN+rVV10": 0.98, "optB88-vdW": 0.9, "RPBE": 0.99}, {"member": "β-Mo₂N(001)", "note": "On a rigid slab the saddle has no imaginary mode, so its lowest one is left out of the rates. ", "rev-vdW-DF2": 1.11, "r²SCAN+rVV10": 1.11, "optB88-vdW": 1.17, "RPBE": 1.3}], "agreement": {"margin": 0.05, "all methods but RPBE": {"on_each_member's_sign": {"agree": 9, "disagree": 0}, "on_each_pair's_order": {"agree": 32, "disagree": 0, "too_close_to_tell": 4}}, "all methods": {"on_each_member's_sign": {"agree": 9, "disagree": 0}, "on_each_pair's_order": {"agree": 27, "disagree": 5, "too_close_to_tell": 4}}, "r²SCAN+rVV10 against rev-vdW-DF2": {"on_each_member's_sign": {"agree": 9, "disagree": 0}, "on_each_pair's_order": {"agree": 32, "disagree": 0, "too_close_to_tell": 4}, "mean_difference": 0.0367, "mean_absolute_difference_as_percent_of_the_mean_size": 5.5, "mean_absolute_difference_in_changes_between_members_as_percent_of_their_mean_size": 12.8}, "optB88-vdW against rev-vdW-DF2": {"on_each_member's_sign": {"agree": 9, "disagree": 0}, "on_each_pair's_order": {"agree": 33, "disagree": 0, "too_close_to_tell": 3}, "mean_difference": -0.0144, "mean_absolute_difference_as_percent_of_the_mean_size": 4.1, "mean_absolute_difference_in_changes_between_members_as_percent_of_their_mean_size": 10.2}, "RPBE against rev-vdW-DF2": {"on_each_member's_sign": {"agree": 9, "disagree": 0}, "on_each_pair's_order": {"agree": 27, "disagree": 5, "too_close_to_tell": 4}, "mean_difference": -0.0911, "mean_absolute_difference_as_percent_of_the_mean_size": 21.5, "mean_absolute_difference_in_changes_between_members_as_percent_of_their_mean_size": 57.3}}}]}